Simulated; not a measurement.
{"film": "Mo5Si3", "face": "Mo₅Si₃(110)", "precursor": "MoF6", "co_reactants": ["SiH4"], "about": "A calculated cycle of thermal atomic layer deposition (ALD), in growth on one face of the film itself, so it says nothing of nucleation on another material. Its values are calculated, and use a measurement only where they say so. The precursor and the process may never have been tried, and volatility wasn't calculated. * marks an adsorbed species, (g) a gas and (s) a solid. Formulas show which atoms are joined, and no multiple bonds.", "caveat": "In rev-vdW-DF2's tests of this slab with Cl, CO and an adatom, a finer k-mesh than the energies' moved an energy of adsorption by up to 0.01 eV (0.7%), a wider cell (where the site was the same) by 0.010 eV (0.5%), and more held layers by 0.11 eV (5.8%), where the percentages are of those energies' mean size.", "series": ["Thermal ALD on Mo₅Si₃(110) with SiH4, in which the metal's precursor changes", "Thermal ALD on Mo₅Si₃(110) from MoF6, in which the co-reactant changes", "Thermal ALD from MoF6 and SiH4, in which the film or its face changes"], "conditions": "MoF6 at 10 Pa for 2 s, then SiH4 at 100 Pa for 10 s, each followed by 5 s in vacuum.", "method": {"slab": "The slab was cut from the crystal at rev-vdW-DF2's lattice (a = 9.661, c = 4.905 Å), and is 6.8 Å thick, with its lowest 39% of atoms held and Si outermost. In rev-vdW-DF2 it had the lowest surface energy of 18 endings of 3 low-index faces that aren't polar, each in its smallest cell, at chemical potentials midway between those of the film's equilibria with its two neighbouring solids.", "dft": "Plane-wave PAW DFT in our DFT code. Each adsorbed fragment and each step was calculated alone on a slab about 11 to 14 Å wide. Learned potentials proposed poses and paths, and rev-vdW-DF2 gave the structures and the adsorbates' harmonic vibrations. r²SCAN+rVV10, optB88-vdW and RPBE are single points on those. optB88-vdW is close kin to rev-vdW-DF2, so their agreement shows little. RPBE has no dispersion, and can leave a molecule unbound on those structures, which acts as a false barrier to its landing, so its kinetics means little for bulky precursors.", "network": "The steps were listed by rule: the loss of each ligand, the scissions of small fragments, chosen transfers of H and of ligands, and the ways to volatile products. A step outside that list may be faster. A metal complex or silane that any of our cycles doses is taken only in the pose in which it lands, even where a step makes it on the face. Some have a form that is lower by 0.2 to about 2 eV, so such a step can be far too slow.", "rates": "Harmonic transition-state theory, on the adsorbates' own modes less a saddle's lowest, with those under 50 cm⁻¹ raised to that, and ideal gases with their full entropy. There's no tunnelling, and equivalent paths count once. Diffusion and a molecule's landing in its adsorbed state are assumed to have no barrier. An atom joins or leaves a solid, with no barrier, as a bare adatom. On a flat face a lone one usually lies well above the solid, so the last ligand may leave more easily at a real step or island. A metal atom can also do so with one of the face's O, as at a kink, and in a further run with one halogen. Either can give etching, which may or may not be real. Where DFT's layers of a compound film's own elements, or of Al or Zn, gather into islands, atoms also pass straight between those and the solids, which can speed etching as well as growth, though a step's values are a lone adatom's. Other atoms first have to leave theirs.", "simulation": "Our own mean-field rate equations, with 15 sites a nm² and nothing fitted to measurements, ran from the clean face for up to 100 cycles. Residues can go on building up for thousands, so even a growth that isn't marked as still changing may later fall, or stop. By-products never return, one with a metal, Si or B but no C or H leaves no faster than its vapour pressure in that functional allows (where it isn't also a reactant, and the calculated solids and 100 Pa of O2 can make it up; RPBE's is often many powers of ten above the others', and can give false etching), and the face keeps its structure. In a cycle, residues stay on top and block the face, and a solid that their chemical potentials favour is only noted. The precursor was also run by itself, on the steps that all its cycles on this face share, and once more with its metal's carbides, nitrides, oxides and phosphides free to grow and one atomic layer of the film within reach. Any carbon of its own can also become graphite, with no barrier, in a third such run, and in no other. In those three its own O, and its N except on a nitride, are crowded as its other fragments are. No other solid has a surface of its own, so the model can miss the growth of an oxide that ends a real window. The cycles ended sooner only where they repeated exactly, or were very slow to integrate. Any others are marked as still changing if their deposit varied by over 5% plus 0.005 atoms a nm² in the last 30, unless they swing. A swing's mean can depend on the time steps. The metal and each calculated compound of the film's two elements can grow, with no barrier to nucleation or to mixing, though a bare metal atom reaches a compound only through its pure solid, and one atomic layer of the earlier film can react in each cycle, or in the whole of a reactant's run by itself. Many windows rest on that depth. Si or B that nothing takes up stays adsorbed, so its dose limits itself by assumption. Bare foreign adatoms that are under 1e-20 a site name no solid, unless the face also holds islands of them, or bare carbon chains.", "crowding": "A fragment's binding weakens as in DFT's layers of it, or of one with the same two or more atoms other than H, and steeply beyond the densest, which a small cell can make too sharp for a large ligand. Any other, and NH3, is raised by the layer's spreading pressure times its van der Waals footprint, and if it's volatile by at most its binding. Any attraction in DFT's layers is left out, unless single atoms gather into islands. A gas with a calculated vapour pressure counts as volatile above 1e-4 Pa, a sharp switch that can itself start or stop the growth. Only this cycle's own layers lend their curves, so another cycle on this face may crowd the same fragment differently. A molecule that may lie on top of the layer takes almost no room, so one that evaporates slowly can pile up past a layer. A metal complex's saddle is raised as its reactants are, and any other by the mean of its two sides. There are no hydrogen bonds between unlike species, so NH3 and H2O are hindered too much. In 5678 of our rev-vdW-DF2 calculations of a fragment or a saddle in a layer of another, made after this rule was chosen, the mean rise was 0.52 eV, and 0.80 eV by this rule, whose mean error was 0.50 eV (77% of the rises' mean size). 40% of those layers were of O, CO, Cl or F, and 75% on pure metals. A full layer can jam, since a step's products need their whole size in it, which can give a false lack of growth. Growth can be very sensitive to those sizes: making one residue 7% smaller cut one cycle's a hundredfold, and giving fragments that differ only in H their own sizes, in place of one, moved some onsets by over 200 K, in several functionals alike. The model also assumes that H crowds only H, that bare metal atoms crowd only each other, that a co-reactant's own O, N, halogen, Si, B, Al or Zn species crowd only each other (but for O beside a halide or oxide precursor), and that all the rest crowd each other. In DFT's layers those groups do crowd each other. The assumption stands in for a real layer's defects and for reactions on top of it, so the groups' amounts can add up to more than a real face holds. One further run has a single group."}, "checks_against_measurements": ["This model missed our pass mark against published processes (70% of each outcome right, and temperatures within 50 K, better than guessing their median and 75% in order). So did an earlier version, whose cases guided its changes. It ran at its own doses, on flat faces, and is fitted to no case, but wasn't built blind to any. Growth counted, self-limited or not, at any temperature that the paper tried, unless one foreign solid stayed favoured. The figures are rev-vdW-DF2's. Its new cases are too few for a pass. Of 6 processes that grew the metal, it grew it in 3, but all of those are just old cases with one more dose. In 6 that grew an oxide or a nitride, it grew no metal, but nothing else either. For 7 precursors, its temperatures of decomposition were a mean 219 K from the published ones (42% of the absolute temperature; +162 K with its sign), or 120 K (23%; +40 K) if their carbon can become graphite, against 85 K for guessing their median. Many of the published ones are only upper bounds, and one is disputed. On the old cases, which are no test of the changes, it grew the metal in 19 of the 24 that did (RPBE in 4, and rev-vdW-DF2 in 2 if every adsorbate crowds every other), and wrongly in 3 of the 11 that didn't. It was off by 78 K (16%; +58 K) in 18 lowest reported temperatures of growth, against 47 K for guessing, and by 267 K (50%; +255 K) in 8 of decomposition, or 126 K (24%; +37 K) with graphite, against 86 K. Temperatures outside 50 to 650 °C count as those ends, and without graphite 9 of the 15 precursors didn't decompose below 650 °C. Most of the processes that grew the metal burn the ligands of Ru, Rh or Ir, and none confirms the model's growth from a chloride, or of a silicide or an aluminide.", "The model also missed our pass mark on published processes for Co, Cu, Ni, Pt, W and four nitrides, with no silicide or aluminide among them. They were listed beforehand, but the model was then changed after runs on closely related cycles, and a few weren't calculated. In rev-vdW-DF2 it grew the metal in 13 of 15 that did (7 if every adsorbate crowds every other, and 4 in RPBE), though two of those were only a Cu precursor's own decomposition. The count stayed at 13 until more of nitrogen's steps were added, which made it 14, but that came after these results had been seen, so the gain is no test. It grew the metal in just 2 of 12 more that had been set aside as poorer tests. It grew a conducting nitride in 2 of 10 that did, and only from 450 °C. Of 28 that gave an oxide, another nitride or nothing, it wrongly grew the conductor in 11 (4 with that crowding), and nothing in 14. With O₂ or O₃ as the only co-reactant, all 12 processes of Co, Cu, Ni and W really gave oxides, but it gave the metal in 7. It was off by a mean 122 K (23% of the absolute temperature; +89 K with its sign) in 11 lowest reported temperatures of growth, most of all on the nitrides, against 79 K for guessing their median. In 11 temperatures of decomposition, many only bounds and none on Cu or Ni, it was off by 264 K (51%; +264 K), or 135 K (26%; +84 K) with graphite, against 66 K. Those figures count as 650 °C the 2 that didn't grow below that, and the 7 that didn't decompose (1 with graphite).", "Against the tabulated enthalpies of 26 whole reactions of 12 precursors (halides, carbonyls and RuO₄), for each molecule of precursor, the mean absolute error was 1.57 eV (47% of the mean size) in rev-vdW-DF2, 1.59 (47%) in r²SCAN+rVV10, 1.94 (57%) in optB88-vdW and 1.76 (52%) in RPBE. Every one was too far uphill in every method, so the methods' spread doesn't show this error. VASP repeated three of them in all but RPBE, and was a further 0.05 to 0.36 eV uphill (2% to 13% of the error). In rev-vdW-DF2, 93 differences between them of over 0.3 eV (5.1 on average) were 15% off, and 95% had the right sign. So rev-vdW-DF2 missed our pass mark (0.5 eV and 15%). For 3 that burn two precursors' ligands, the mean absolute error was 5.53 eV (8.9% of the mean size) in rev-vdW-DF2, 4.46 (7.1%) in r²SCAN+rVV10, 5.67 (9.1%) in optB88-vdW and 4.88 (7.8%) in RPBE. So rev-vdW-DF2 missed our pass mark (the same).", "Against 15 barriers of small molecules on Ru, Rh, Ir and NiAl, derived from measurements (three are those of functionals that match molecular beams, one of them RPBE), the mean absolute error was 0.41 eV (46% of the mean size) in rev-vdW-DF2, 0.50 (55%) in r²SCAN+rVV10, 0.35 (39%) in optB88-vdW and 0.16 (18%) in RPBE. On average rev-vdW-DF2 put the 7 from the gas 0.56 eV (77%) too low, the 5 splittings on the surface 0.29 eV (31%) too low and the 3 recombinations 0.28 eV (22%) too high. In rev-vdW-DF2, 29 differences between them of over 0.2 eV (0.87 on average) were 58% off, and 86% had the right sign. So rev-vdW-DF2 missed our pass mark (0.2 eV and 25%, with differences under 50% off and 85% right in sign). RPBE met it. Trends between faces are barely tested. No measured case had a halogen, a precursor or a large ligand, or was on Mo or a silicide.", "Against 9 binding energies of H, O and small molecules on Ru, Rh and Ir, derived from measurements, the mean absolute error was 0.33 eV (29% of the mean size) in rev-vdW-DF2, 0.49 (43%) in r²SCAN+rVV10, 0.33 (29%) in optB88-vdW and 0.29 (25%) in RPBE. In rev-vdW-DF2, all of them were too strong. RPBE's error is mostly that of NH₃ and two alkanes, which it binds too weakly or not at all. In rev-vdW-DF2, 7 differences between them of over 0.2 eV (0.61 on average) were 25% off, and 100% had the right sign. So rev-vdW-DF2 missed our pass mark (0.2 eV and 25%, with differences under 50% off and 85% right in sign). Trends between faces are barely tested. No measured case had a halogen, a precursor or a large ligand, or was on Mo or a compound."], "this_network": {"fragments": 27, "steps": {"with a saddle": 32, "with no saddle on their lowest proposed path": 1, "with an estimated top": 2, "dropped, since a fragment of theirs falls apart by itself": 1}, "layers": 7}, "how_steps_are_given": "Each functional's list is the reaction energy and the barrier (electronic, in eV), and log10 of the rate constant per second at 200, 300 and 400 °C. All are for the bare face, and count from reactants that lie apart, so crowding changes them. A rate is the constant times each reactant's coverage, and a landing's is for one site at its dose's pressure. The bonds and the prefactor are rev-vdW-DF2's, and the prefactor goes with the electronic barrier at 300 °C. The lists of fastest steps rank only scissions, chosen transfers and desorption, and not additions or most other reverse steps, which may be faster.", "cycle": {"simulation": "rev-vdW-DF2's at 300 °C", "outcome": "self-limited growth, off the film's composition; a dose converts or removes nearly all of the main solid within reach, so the amounts may depend on that assumed depth", "its last cycle's balance for each Mo atom, to two figures, without traces but with side reactions, which an endless supply of gas can make huge": "1.2 MoF6(g) + 3.8 SiH4(g) → MoSi2(s) + 0.15 MoF5(g) + 1.3 SiF4(g) + 0.17 SiH2F2(g) + 0.27 SiF2(g) + 7.4 H2(g)", "route": "One closed route along that cycle's net flows, for one unit of MoSi2. Others run beside it, so its net reaction needn't be the balance.", "net": {"reaction": "MoF6(g) + 7/2 SiH4(g) → MoSi2(s) + 3/2 SiF4(g) + 7 H2(g)", "electronic energy, and free energy at 200, 300 and 400 °C with each gas at 1 bar, in eV": {"rev-vdW-DF2": [-8.1, -10.16, -10.55, -10.95], "r²SCAN+rVV10": [-8.6, -10.66, -11.05, -11.45], "optB88-vdW": [-7.54, -9.59, -9.98, -10.39], "RPBE": [-7.21, -9.26, -9.65, -10.06]}, "agreement": "The functionals agree on the sign at 300 °C, where they differ by up to 1.40 eV, or 14% of its mean size.", "by_other_methods": {"about": "Enthalpy at 298 K, partly from measurement. The gases and the solid's free atoms are in each method, in Gaussians, with rev-vdW-DF2's vibrations. The atoms condense by their elements' measured enthalpies of sublimation (CRC Handbook, 2000), and a compound forms from its elements in rev-vdW-DF2. It has no spin–orbit coupling, whose lowering of a heavy atom would put deposition further downhill. No rate or simulation uses it. Against the tabulated enthalpies of 12 reductions of gaseous halides and oxides by H₂, the mean absolute error was 0.46 eV (20% of the mean size) in ωB97M-V, 0.55 (23%) in ωB97M(2) and 0.35 (15%) in CCSD(T). So ωB97M-V missed our pass mark (0.5 eV and 15%). On the 26 reactions by which the slabs' methods were checked, the mean absolute error was 0.72 eV (21% of the mean size) in ωB97M-V, 0.85 (25%) in ωB97M(2) and 0.32 (9.4%) in CCSD(T). On the 3 that burn ligands, the mean absolute error was 1.68 eV (2.7% of the mean size) in ωB97M-V, 1.68 (2.7%) in ωB97M(2) and 0.32 (2.1%) in CCSD(T) (on the 1 that gave a value). No scored case had Rh or Ir.", "enthalpy_at_25_°C_eV": {"CCSD(T)": -11.29, "ωB97M-V": -10.39, "ωB97M(2)": -10.0}}}, "doses": [{"dose": "MoF6", "sum": "MoF6(g) + 11/6 Si* → 1/3 Mo3Si(s) + 3/2 SiF4(g)", "steps": [{"step": "MoF6(g) → MoF6*", "rev-vdW-DF2": [-1.53, 0.0, 3.7, 3.7, 3.7], "r²SCAN+rVV10": [-2.25, 0.0, 3.7, 3.7, 3.7], "optB88-vdW": [-1.74, 0.0, 3.7, 3.7, 3.7], "RPBE": [-0.79, 0.0, 3.7, 3.7, 3.7]}, {"step": "MoF6* → MoF5* + F*", "note": "In DFT further bonds parted beyond its top.", "rev-vdW-DF2": [-1.41, 0.47, 7.6, 8.5, 9.1], "r²SCAN+rVV10": [-1.17, 0.57, 6.5, 7.6, 8.3], "optB88-vdW": [-1.34, 0.46, 7.8, 8.6, 9.2], "RPBE": [-0.85, 0.59, 6.3, 7.4, 8.2], "bonds_at_the_saddle": "Mo–F 3.65 Å", "log10_prefactor": 12.6}, {"step": "MoF5* → MoF4* + F*", "rev-vdW-DF2": [-0.16, 0.04, 12.3, 12.4, 12.4], "r²SCAN+rVV10": [-0.06, 0.06, 12.1, 12.2, 12.3], "optB88-vdW": [-0.16, 0.04, 12.3, 12.4, 12.4], "RPBE": [-0.35, 0.0, 12.8, 12.8, 12.8], "bonds_at_the_saddle": "Mo–F 2.65 Å", "log10_prefactor": 12.7}, {"step": "MoF4* → MoF3* + F*", "note": "In DFT further bonds parted beyond its top.", "rev-vdW-DF2": [-0.81, 0.2, 10.4, 10.7, 11.0], "r²SCAN+rVV10": [-0.93, 0.06, 11.9, 12.0, 12.0], "optB88-vdW": [-0.73, 0.26, 9.8, 10.2, 10.6], "RPBE": [-0.84, 0.2, 10.4, 10.7, 11.0], "bonds_at_the_saddle": "Mo–F 2.32 Å", "log10_prefactor": 12.5}, {"step": "MoF3* → MoF2* + F*", "rev-vdW-DF2": [-0.34, 0.21, 10.9, 11.3, 11.6], "r²SCAN+rVV10": [-0.32, 0.19, 11.1, 11.4, 11.7], "optB88-vdW": [-0.32, 0.19, 11.1, 11.4, 11.7], "RPBE": [-0.53, 0.17, 11.3, 11.6, 11.8], "bonds_at_the_saddle": "Mo–F 2.38 Å", "log10_prefactor": 13.1}, {"step": "MoF2* → MoF* + F*", "note": "Its lowest proposed path had no saddle. Any further barrier is the height of a pose on that path over the lowest one.", "rev-vdW-DF2": [-0.46, 0.04, 12.3, 12.4, 12.4], "r²SCAN+rVV10": [-0.46, 0.03, 12.3, 12.4, 12.4], "optB88-vdW": [-0.43, 0.05, 12.2, 12.3, 12.3], "RPBE": [-0.61, 0.03, 12.4, 12.4, 12.5], "log10_prefactor": 12.7}, {"step": "MoF* → Mo* + F*", "rev-vdW-DF2": [0.84, 1.42, -2.7, -0.1, 1.8], "r²SCAN+rVV10": [0.84, 1.46, -3.2, -0.4, 1.5], "optB88-vdW": [0.85, 1.41, -2.6, 0.0, 1.8], "RPBE": [0.9, 1.64, -5.0, -2.0, 0.1], "bonds_at_the_saddle": "Mo–F 4.12 Å", "log10_prefactor": 12.4}, {"step": "Mo* → Mo(s)", "reaction_energy_eV": {"rev-vdW-DF2": -1.62, "r²SCAN+rVV10": -1.6, "optB88-vdW": -1.6, "RPBE": -1.41}}, {"step": "1/2 Mo(s) + Si* → 1/2 MoSi2(s)", "times": "2", "reaction_energy_eV": {"rev-vdW-DF2": -0.9, "r²SCAN+rVV10": -0.98, "optB88-vdW": -0.83, "RPBE": -0.88}}, {"step": "3/5 MoSi2(s) → 1/5 Mo3Si(s) + Si*", "times": "5/3", "reaction_energy_eV": {"rev-vdW-DF2": 0.79, "r²SCAN+rVV10": 0.86, "optB88-vdW": 0.73, "RPBE": 0.77}}, {"step": "Si* + F* → SiF*", "times": "3/2", "rev-vdW-DF2": [-0.5, 0.59, 6.4, 7.5, 8.2], "r²SCAN+rVV10": [-0.5, 0.8, 4.2, 5.7, 6.7], "optB88-vdW": [-0.55, 0.52, 7.2, 8.1, 8.8], "RPBE": [-0.45, 0.83, 3.8, 5.4, 6.5], "bonds_at_the_saddle": "F–Si 2.04 Å", "log10_prefactor": 12.7}, {"step": "SiF* + F* → SiF2*", "times": "3/2", "rev-vdW-DF2": [-0.5, 0.43, 7.5, 8.3, 8.9], "r²SCAN+rVV10": [-0.52, 0.51, 6.7, 7.7, 8.3], "optB88-vdW": [-0.54, 0.41, 7.7, 8.5, 9.0], "RPBE": [-0.5, 0.54, 6.4, 7.4, 8.1], "bonds_at_the_saddle": "Si–F 2.67 Å", "log10_prefactor": 12.1}, {"step": "SiF2* + F* → SiF3*", "times": "3/2", "rev-vdW-DF2": [-0.21, 0.36, 8.6, 9.3, 9.8], "r²SCAN+rVV10": [-0.3, 0.35, 8.7, 9.4, 9.8], "optB88-vdW": [-0.24, 0.38, 8.5, 9.2, 9.6], "RPBE": [-0.12, 0.39, 8.3, 9.0, 9.5], "bonds_at_the_saddle": "F–Si 2.16 Å", "log10_prefactor": 12.5}, {"step": "SiF3* + F* → SiF4*", "times": "3/2", "rev-vdW-DF2": [0.46, 1.28, -1.2, 1.2, 2.9], "r²SCAN+rVV10": [0.44, 1.29, -1.2, 1.2, 2.9], "optB88-vdW": [0.44, 1.28, -1.1, 1.3, 3.0], "RPBE": [0.09, 1.17, 0.1, 2.3, 3.8], "bonds_at_the_saddle": "Si–F 1.73 Å", "log10_prefactor": 12.5}, {"step": "SiF4* → SiF4(g)", "times": "3/2", "rev-vdW-DF2": [0.22, 0.22, 12.9, 13.1, 13.1], "r²SCAN+rVV10": [0.28, 0.28, 12.4, 12.7, 12.9], "optB88-vdW": [0.3, 0.3, 12.1, 12.4, 12.7], "RPBE": [-0.09, 0.0, 13.0, 13.1, 13.1], "log10_prefactor": 15.0}]}, {"dose": "SiH4", "sum": "1/3 Mo3Si(s) + 7/2 SiH4(g) → MoSi2(s) + 7 H2(g) + 11/6 Si*", "steps": [{"step": "SiH4(g) → SiH4*", "times": "7/2", "rev-vdW-DF2": [-1.12, 0.0, 5.2, 5.1, 5.1], "r²SCAN+rVV10": [-1.26, 0.0, 5.2, 5.1, 5.1], "optB88-vdW": [-1.0, 0.0, 5.2, 5.1, 5.1], "RPBE": [-0.52, 0.0, 5.2, 5.1, 5.1]}, {"step": "SiH4* → SiH3* + H*, with no saddle by assumption", "times": "7/2", "note": "Many starts of SiH4* fell apart as they relaxed on the learned potential PET-MAD, so the simulation lets it split and rejoin with no saddle, beside any path that has one. DFT didn't test that.", "reaction_energy_eV": {"rev-vdW-DF2": -0.72, "r²SCAN+rVV10": -0.73, "optB88-vdW": -0.76, "RPBE": -0.71}}, {"step": "SiH3* → SiH2* + H*", "times": "7/2", "rev-vdW-DF2": [0.0, 0.61, 6.9, 7.9, 8.7], "r²SCAN+rVV10": [0.0, 0.59, 7.1, 8.1, 8.8], "optB88-vdW": [0.0, 0.64, 6.5, 7.6, 8.4], "RPBE": [0.01, 0.56, 7.4, 8.3, 9.0], "bonds_at_the_saddle": "Si–H 1.83 Å", "log10_prefactor": 13.3}, {"step": "SiH2* → SiH* + H*", "times": "7/2", "rev-vdW-DF2": [-0.3, 0.32, 9.5, 10.0, 10.4], "r²SCAN+rVV10": [-0.38, 0.19, 10.9, 11.2, 11.4], "optB88-vdW": [-0.24, 0.39, 8.8, 9.4, 9.9], "RPBE": [-0.25, 0.24, 10.3, 10.7, 10.9], "bonds_at_the_saddle": "Si–H 1.88 Å", "log10_prefactor": 12.8}, {"step": "SiH* → Si* + H*", "times": "7/2", "rev-vdW-DF2": [0.0, 0.35, 9.8, 10.4, 10.8], "r²SCAN+rVV10": [0.0, 0.4, 9.2, 9.9, 10.4], "optB88-vdW": [0.08, 0.36, 9.7, 10.3, 10.7], "RPBE": [-0.04, 0.26, 10.7, 11.2, 11.5], "bonds_at_the_saddle": "Si–H 2.01 Å", "log10_prefactor": 13.5}, {"step": "5/4 Mo3Si(s) + Si* → 3/4 Mo5Si3(s)", "times": "4/15", "reaction_energy_eV": {"rev-vdW-DF2": -0.93, "r²SCAN+rVV10": -1.01, "optB88-vdW": -0.9, "RPBE": -0.94}}, {"step": "1/7 Mo5Si3(s) + Si* → 5/7 MoSi2(s)", "times": "7/5", "reaction_energy_eV": {"rev-vdW-DF2": -0.76, "r²SCAN+rVV10": -0.83, "optB88-vdW": -0.7, "RPBE": -0.74}}, {"step": "2 H* → H2*", "times": "7", "note": "Its top is the highest of several saddles.", "rev-vdW-DF2": [1.01, 1.18, 2.1, 4.3, 6.0], "r²SCAN+rVV10": [1.17, 1.29, 0.9, 3.4, 5.2], "optB88-vdW": [0.96, 1.14, 2.5, 4.7, 6.3], "RPBE": [0.86, 1.11, 2.8, 5.0, 6.5], "bonds_at_the_saddle": "H–H 0.76 Å", "log10_prefactor": 14.8}, {"step": "H2* → H2(g)", "times": "7", "rev-vdW-DF2": [0.06, 0.06, 11.4, 11.4, 11.3], "r²SCAN+rVV10": [0.05, 0.05, 11.5, 11.4, 11.4], "optB88-vdW": [0.07, 0.07, 11.3, 11.2, 11.2], "RPBE": [-0.01, 0.0, 12.2, 12.0, 11.8], "log10_prefactor": 11.9}]}]}, "competing_reactions": {"fastest_steps_of_each_reactant_and_ligand": {"MoF6*": [{"step": "MoF6* + Si* → MoF5* + SiF*", "note": "Its top is the highest of several saddles.", "rev-vdW-DF2": [-1.9, 0.52, 7.8, 8.8, 9.5], "r²SCAN+rVV10": [-1.67, 0.99, 2.8, 4.7, 6.0], "optB88-vdW": [-1.89, 0.41, 9.0, 9.7, 10.3], "RPBE": [-1.3, 0.77, 5.2, 6.6, 7.6], "bonds_at_the_saddle": "Mo–F 1.92 Å, F–Si 2.66 Å", "log10_prefactor": 13.3}, {"step": "MoF6* → MoF5* + F*", "values": "as above"}, {"step": "MoF6* → MoF6(g)", "rev-vdW-DF2": [1.53, 1.53, -0.5, 2.2, 4.1], "r²SCAN+rVV10": [2.25, 2.25, -8.1, -4.1, -1.3], "optB88-vdW": [1.74, 1.74, -2.7, 0.4, 2.5], "RPBE": [0.79, 0.79, 7.4, 8.8, 9.7], "log10_prefactor": 15.7}], "SiH4*": [{"step": "SiH4* → SiH3* + H*, with no saddle by assumption", "values": "as above"}, {"step": "SiH4* → SiH3* + H*", "note": "Its top isn't a converged saddle, but is held where a learned potential's was.", "rev-vdW-DF2": [-0.72, 0.2, 10.9, 11.3, 11.6], "r²SCAN+rVV10": [-0.73, 0.23, 10.6, 11.1, 11.4], "optB88-vdW": [-0.76, 0.16, 11.4, 11.7, 11.9], "RPBE": [-0.71, 0.22, 10.7, 11.1, 11.4], "log10_prefactor": 13.1}, {"step": "SiH4* → SiH4(g)", "rev-vdW-DF2": [1.12, 1.12, 4.3, 6.3, 7.6], "r²SCAN+rVV10": [1.26, 1.26, 2.8, 5.1, 6.6], "optB88-vdW": [1.0, 1.0, 5.6, 7.3, 8.5], "RPBE": [0.52, 0.52, 10.7, 11.6, 12.2], "log10_prefactor": 16.1}]}, "the_precursor_alone": {"about": "One dose and purge of the precursor on the clean face at 400 °C, in rev-vdW-DF2's simulation.", "gases_given_off_less_taken_up_per_nm2": {"MoF6(g)": -32, "MoF5(g)": 31, "SiF4(g)": 5.6, "MoF4(g)": 1.1}, "left_on_each_nm2": {"F*": 14}, "one_of_its_routes": "MoF6(g) → MoF5(g) + F*", "steps": [{"step": "MoF6(g) → MoF6*", "values": "as above"}, {"step": "MoF6* → MoF5* + F*", "values": "as above"}, {"step": "MoF5* → MoF5(g)", "rev-vdW-DF2": [2.6, 2.6, -7.8, -3.1, 0.1], "r²SCAN+rVV10": [2.86, 2.86, -10.6, -5.4, -1.9], "optB88-vdW": [2.7, 2.7, -8.9, -4.0, -0.7], "RPBE": [1.17, 1.17, 7.4, 9.4, 10.8], "log10_prefactor": 19.7}]}, "by_thermodynamics": {"about": "Each reactant's most favourable overall reaction by itself or with the film, whatever its rate, among the calculated solids and this network's gases, by rev-vdW-DF2's free energy at 300 °C.", "MoF6": {"reaction": "11/8 Mo5Si3(s) + MoF6(g) → 21/8 Mo3Si(s) + 3/2 SiF4(g)", "electronic energy, and free energy at 200, 300 and 400 °C with each gas at 1 bar, in eV": {"rev-vdW-DF2": [-5.05, -5.32, -5.37, -5.43], "r²SCAN+rVV10": [-5.55, -5.81, -5.87, -5.93], "optB88-vdW": [-5.17, -5.44, -5.49, -5.55], "RPBE": [-4.84, -5.1, -5.16, -5.22]}, "agreement": "The functionals agree on the sign at 300 °C, where they differ by up to 0.71 eV, or 13% of its mean size."}, "SiH4": {"reaction": "1/7 Mo5Si3(s) + SiH4(g) → 5/7 MoSi2(s) + 2 H2(g)", "electronic energy, and free energy at 200, 300 and 400 °C with each gas at 1 bar, in eV": {"rev-vdW-DF2": [-0.77, -1.26, -1.35, -1.44], "r²SCAN+rVV10": [-0.77, -1.25, -1.34, -1.44], "optB88-vdW": [-0.55, -1.04, -1.13, -1.22], "RPBE": [-0.56, -1.04, -1.13, -1.23]}, "agreement": "The functionals agree on the sign at 300 °C, where they differ by up to 0.22 eV, or 18% of its mean size."}}, "decomposition_in_the_gas": {"method": "Single points in Gaussian bases in our DFT code, on PBE0-D3(BJ) structures, for the single steps that a search with the learned potential OrbMol-v2 found likeliest. Saddles have transition-state theory's rates, and bonds that break without one a ceiling, from rejoining at every collision. The rates are for 10 Pa of the vapour in 100 Pa of N2, and are forward ones alone, so less is lost where the products rejoin. Surfaces, chains and routes of several steps aren't counted, and can be far faster. Against 5 measured rates of silanes' and aluminium alkyls' eliminations at high pressure, the rates were off by a mean factor of 18.1 in ωB97M-V, 19.8 in PBE0-D3(BJ) and 86.0 in r²SCAN-D4. As free-energy barriers, in ωB97M-V, 8 differences between them of over 0.2 eV (0.68 on average) were 29% off, and 100% had the right sign. So ωB97M-V missed our pass mark (tenfold, with differences under 50% off and 85% right in sign). No transition metal's rate was checked, nor the slowing at low pressure. These rates aren't in the simulation.", "MoF6": {"fastest_at_400_°C": "MoF6 → MoF5 + F", "log10 of a ceiling on the calculated channels' forward rate per second at 200, 300 and 400 °C": {"ωB97M-V": [-19.4, -12.8, -8.2], "PBE0-D3(BJ)": [-20.0, -13.2, -8.6], "r²SCAN-D4": [-26.0, -18.2, -12.8], "ωB97M(2)": [-21.4, -14.5, -9.6], "CCSD(T)": [-19.9, -13.2, -8.6]}}, "SiH4": {"fastest_at_400_°C": "SiH4 → SiH2 + H2", "doubts": ["This molecule is one of the check's. At 837 °C and high pressure, ωB97M-V's rate for single molecules is 7.4 times too slow."], "log10 of the calculated channels' forward rate per second at 200, 300 and 400 °C": {"ωB97M-V": [-13.9, -9.4, -6.3], "PBE0-D3(BJ)": [-14.8, -10.2, -6.9], "r²SCAN-D4": [-15.2, -10.5, -7.2], "ωB97M(2)": [-14.9, -10.2, -7.0], "CCSD(T)": [-14.4, -9.8, -6.7]}}}}, "simulated_growth": {"about": "Simulated every 25 °C. Growth is the metal's atoms a nm² in the last cycle, and counts from 0.15. It's unlimited, as in chemical vapour deposition, if it's over 30 or if a dose of the precursor by itself still deposits over a quarter as much after 200 to 1,900 s of it, on the shared steps, which lack any traps or routes that this cycle's add. That deposit may then still be changing, by tenfold or more. What one reactant deposits otherwise is named at about that share, and etching is a net loss of the metal. Such rates assume an endless supply of gas. Self-limited growth needn't be saturated, since the cycle may clear the residues that stop a reactant by itself. A window is where growth is self-limited, the metal's share of the deposit is within 9 at.% of the film's, the precursor doesn't go on depositing with its residues, and no foreign solid is named. One is named only if it's favoured at the end of every dose (in unlimited growth, of the precursor's), among the elements and the incomplete set of compounds, nearly all binary, that were calculated. The face also has to hold over one atom a nm² of each of its foreign elements, even if only in whole ligands, so a solid may be favoured within a window too. Of several, the one that gains most for each of its atoms is named, though another may be more stable. Where the cycles swing, and no solid passes that test in all of them, one that passes it in over half of them is named. All four functionals put every checked deposition from a halide, a carbonyl or RuO4 too far uphill, by about half of its enthalpy's mean size, so a lack of growth, or etching, may be false even where they agree.", "doubt": "MoF5 leaves as fast as its vapour pressure in the model allows at 50 to 75 °C in r²SCAN+rVV10. That rate is an upper bound, and the pressure can be several powers of ten off, so any etching, onset or end of growth there is unsure. In rev-vdW-DF2 at 300 to 400 °C a dose converts or removes nearly all of the main solid in the one layer within reach, so with a deeper reach it might go on. Near or below the simulated amounts of F*, DFT's layers rebuild the face or react, so their saturation is unsure, and a real face may go on reacting.", "rev-vdW-DF2": {"outcomes": {"50 to 175 °C": "no growth of Mo5Si3", "200 to 275 °C": "self-limited growth, off the film's composition", "300 to 650 °C": "self-limited growth, off the film's composition; a dose converts or removes nearly all of the main solid within reach, so the amounts may depend on that assumed depth"}, "°C": [100, 150, 200, 250, 300, 350, 400], "Mo in a cycle": [0, 0, 0.23, 4.2, 14, 9.5, 10], "Si in a cycle": [0, 0.008, 0.47, 8.4, 29, 19, 20], "Mo from the precursor alone": [0, 0, 0, 0, 0, 0, 0], "at_175_°C_where_the_cycles_give_no_growth": {"left_on_each_nm2": {"Si*": 18, "MoF*": 5.3}, "most_limiting_step": "MoF* → Mo* + F*, in the dose and purge of SiH4. Its barrier on the bare face is 1.42 eV. Made ten times faster both ways, it raises the growth a few cycles later from 0.035 to 0.34, the most of 18 tried that pile up no residue. Over the last 20 of 200 more cycles the mean growth is 0.34 with that haste, and 0.035 without. It makes a bare adatom, which real growth may not need."}}, "r²SCAN+rVV10": {"outcomes": {"50 to 150 °C": "no growth of Mo5Si3", "175 to 275 °C": "no growth of Mo5Si3; a dose converts or removes nearly all of the main solid within reach, so the amounts may depend on that assumed depth", "300 to 650 °C": "self-limited growth, off the film's composition; a dose converts or removes nearly all of the main solid within reach, so the amounts may depend on that assumed depth"}, "°C": [100, 150, 200, 250, 300, 350, 400], "Mo in a cycle": [0, 0, 0, 0, 0.15, 0.57, 1.2], "Si in a cycle": [0, 0, 0, 0, 0.3, 1.1, 2.5], "Mo from the precursor alone": [0, 0, 0, 0, 0, 0, 0], "at_275_°C_where_the_cycles_give_no_growth": {"left_on_each_nm2": {"Si*": 18}, "most_limiting_step": "MoF* → Mo* + F*, in the dose and purge of MoF6. Its barrier on the bare face is 1.46 eV. Made ten times faster both ways, it raises the growth a few cycles later from 0.036 to 0.22, the most of 26 tried that pile up no residue. Over the last 20 of 200 more cycles the mean growth is 0.22 with that haste, and 0.036 without. It makes a bare adatom, which real growth may not need."}}, "optB88-vdW": {"outcomes": {"50 to 175 °C": "no growth of Mo5Si3", "200 to 275 °C": "self-limited growth, off the film's composition", "300 to 650 °C": "self-limited growth, off the film's composition; a dose converts or removes nearly all of the main solid within reach, so the amounts may depend on that assumed depth"}, "°C": [100, 150, 200, 250, 300, 350, 400], "Mo in a cycle": [0, 0, 0.27, 4.5, 5.4, 6.8, 7.8], "Si in a cycle": [0, 0.0095, 0.54, 9.1, 11, 14, 16], "Mo from the precursor alone": [0, 0, 0, 0, 0, 0, 0], "at_175_°C_where_the_cycles_give_no_growth": {"left_on_each_nm2": {"Si*": 18, "MoF*": 5.3}, "most_limiting_step": "MoF* → Mo* + F*, in the dose and purge of SiH4. Its barrier on the bare face is 1.41 eV. Made ten times faster both ways, it raises the growth a few cycles later from 0.041 to 0.4, the most of 16 tried that pile up no residue. Over the last 20 of 200 more cycles the mean growth is 0.4 with that haste, and 0.041 without. It makes a bare adatom, which real growth may not need."}}, "RPBE": {"outcomes": {"50 to 250 °C": "no growth of Mo5Si3", "275 to 325 °C": "self-limited growth, off the film's composition", "350 to 525 °C": "self-limited growth, off the film's composition; a dose converts or removes nearly all of the main solid within reach, so the amounts may depend on that assumed depth", "550 to 650 °C": "etching; a dose converts or removes nearly all of the main solid within reach, so the amounts may depend on that assumed depth"}, "°C": [100, 150, 200, 250, 300, 350, 400], "Mo in a cycle": [0, 0, 0, 0.05, 1.1, 4.9, 3.2], "Si in a cycle": [0, 0, 0, 0.1, 2.2, 9.9, 6.5], "Mo from the precursor alone": [0, 0, 0, 0, 0, 0, 0], "at_250_°C_where_the_cycles_give_no_growth": {"left_on_each_nm2": {"Si*": 18, "MoF*": 5.2}, "most_limiting_step": "MoF* → Mo* + F*, in the dose and purge of SiH4. Its barrier on the bare face is 1.64 eV. Made ten times faster both ways, it raises the growth a few cycles later from 0.05 to 0.48, the most of 18 tried that pile up no residue. Over the last 20 of 200 more cycles the mean growth is 0.48 with that haste, and 0.05 without. It makes a bare adatom, which real growth may not need."}}, "rev-vdW-DF2, if every adsorbate crowds every other": {"50 to 650 °C": "no growth of Mo5Si3"}, "rev-vdW-DF2, if a metal atom can join or leave the film with one halogen, as at a kink": {"50 to 125 °C": "self-limited growth, off the film's composition", "150 to 400 °C": "self-limited growth, off the film's composition; a dose converts or removes nearly all of the main solid within reach, so the amounts may depend on that assumed depth", "425 to 650 °C": "etching; a dose converts or removes nearly all of the main solid within reach, so the amounts may depend on that assumed depth"}}, "one_simulated_cycle": {"about": "Cycle 5 of rev-vdW-DF2's simulation at 300 °C, on each nm². Only the largest amounts are given.", "doses": [{"dose": "MoF6", "gases_given_off_less_taken_up": {"SiF4(g)": 19, "MoF6(g)": -17, "SiF2(g)": 3.8, "MoF5(g)": 2.2, "MoF4(g)": 0.38}, "left_after_its_purge": {"F*": 5.1, "MoF*": 0.078}, "change_in_solids": {"MoSi2(s)": -5.0, "Mo3Si(s)": 5.0, "Mo(s)": 4.5}}, {"dose": "SiH4", "gases_given_off_less_taken_up": {"H2(g)": 110, "SiH4(g)": -55, "SiH2F2(g)": 2.5, "SiH3F(g)": 0.096, "SiF2(g)": 0.066, "SiHF3(g)": 0.005}, "left_after_its_purge": {"Si*": 18}, "change_in_solids": {"MoSi2(s)": 20, "Mo3Si(s)": -5.0, "Mo(s)": -4.5}}]}, "simulated_window_up_to_400_°C": {"rev-vdW-DF2": "none", "r²SCAN+rVV10": "none", "optB88-vdW": "none", "RPBE": "none", "agreement": "No functional has one.", "rev-vdW-DF2, if every adsorbate crowds every other": "none", "rev-vdW-DF2, if a metal atom can join or leave the film with one halogen, as at a kink": "none", "self-limited growth, without the window's other conditions": {"rev-vdW-DF2": "200 to 400 °C", "r²SCAN+rVV10": "300 to 400 °C", "optB88-vdW": "200 to 400 °C", "RPBE": "275 to 400 °C"}}}